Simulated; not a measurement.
{"material": "amorphous Ta₂O₅ on Ga₂AsSb", "family": "amorphous insulators on silicon, germanium and other cubic channels", "design": {"channel": "Ga2AsSb", "host": "Ta", "guest": null, "share": 0.2, "nitrogen": 0}, "what": "one periodic stack of amorphous Ta₂O₅ and Ga₂AsSb(001), with two interfaces", "formula": "Ga48Ta38As20O107Sb20", "method": "A stack is periodic, with two abrupt interfaces on Ga₂AsSb(001), and has no native oxide, interlayer, hydrogen or fixed charge. Both of the channel's faces end in Ga. The insulator has just enough extra anions to take the electrons of the faces' cut bonds. The channel is an unstrained, ordered cell of eight atoms, and not a random alloy. The insulator was melted and quenched between the faces by the learned potential PET-MAD, with every mass set to 25 u, under restraints that keep the channel whole, its back bonds free of anions, the anions apart and the film unpolarised. Then r²SCAN relaxed it for up to about eight steps at one k-point, with the channel's inner planes held, and lined up the two sides by the potentials at their atoms. The insulator's edges are medians over 6 cells of the glass alone, which PET-MAD quenched and r²SCAN relaxed. They are from PBE0 with 1/ε∞ of exact exchange, in one snapshot of PET-MAD's zero-point and 300 K vibrations. The channel's edges are HSE06's at r²SCAN's lattice, with the valence edge raised as spin–orbit coupling raises r²SCAN's. The code is our DFT code, but for the channel's lattice and spin–orbit shift and the glass's ε∞, which are VASP's.", "check_against_measurements": {"summary": "This method failed its check, against internal photoemission from one group on 12 channels and photoemission from seven groups on silicon. Between channels, a change in the insulator's conduction edge over the channel's valence edge was 0.68 eV off (root mean square), where 0.5 was allowed and predicting no change gives 0.70. A change of insulator was 0.69 eV off for electrons, against 0.64, and 0.87 for holes, against 0.92. Without silica, both were about twice as far off as predicting no change. Against internal photoemission, the conduction edges of insulators other than silica lay 0.5 eV too low on silicon, on average, and 0.5 eV too high on germanium. Barriers for holes were 0.7 eV too high on average, and Al₂O₃'s and HfO₂'s on silicon 0.9 to 2.3 eV too high. Nine of the alloy channels weren't compared, SiGe among them. The channel's gap, which the barrier for electrons subtracts, is unchecked, as are the density, the permittivity and the bonds.", "properties": {}}, "caveats": ["The potential feels no long-range field, and it sets where the ions near the interface end up, and so the interface's dipole. Melting eight pairs again in r²SCAN moved their mean barriers by up to 0.7 eV, and the standard errors leave that out.", "A stack has a gap if r²SCAN gives it over 0.3 eV at its one k-point. The others are averaged in, and the mean is unsound if they are the majority.", "By our own rule, a cell is partly crystallised if its cations' strongest Bragg peak is over half a perfect crystal's. Glassy ones have 0.15 to 0.4 of it, and some lie between.", "The hybrid's gaps of these glasses can miss those of real films by about 2 eV either way. Silica's is 9.9 eV against a measured 8.9 (Afanas'ev and Stesmans, 2000)."], "this_stack": {"electron_barrier_ev": 1.602, "hole_barrier_ev": 3.672, "r2scan_gap_at_one_k_point_ev": 1.064}, "mean_of_all_stacks": {"electron_barrier_ev": 1.516, "hole_barrier_ev": 3.758, "percent_with_a_gap": 100.0}, "partly_crystallised": false, "strongest_bragg_peak_of_the_cations": 0.234, "mean_atom_of_the_channel_faces": {"bonds_to_insulator_anions": 1.938, "bonds_to_insulator_cations": 0.125, "bonds_along_the_face": 0.0, "share_with_under_four_bonds": 0.062}, "largest_force_left_ev_angstrom": 0.143, "quench_ps": 13.8, "structure_from_learned_potential": {"lattice_angstrom": [[11.814, 0.0, 0.0], [0.0, 11.814, 0.0], [0.0, 0.0, 33.117]], "sites_fractional": [["Ga", 0.016, 0.0001, 0.4576], ["Ga", 0.2512, 0.2856, 0.4448], ["Ga", 0.0297, 0.5111, 0.4466], ["Ga", 0.2233, 0.7474, 0.4419], ["Ga", 0.5391, 0.0141, 0.4411], ["Ga", 0.7177, 0.2303, 0.444], ["Ga", 0.5388, 0.5088, 0.4354], ["Ga", 0.7151, 0.7601, 0.4457], ["As", 0.1236, 0.3818, 0.3974], ["Sb", 0.3709, 0.1275, 0.4068], ["As", 0.1113, 0.8762, 0.4018], ["Sb", 0.382, 0.6347, 0.4005], ["As", 0.6315, 0.3657, 0.3948], ["Sb", 0.8899, 0.1291, 0.407], ["As", 0.6316, 0.8827, 0.3944], ["Sb", 0.8741, 0.6319, 0.4083], ["Ga", 0.0094, 0.2498, 0.3567], ["Ga", 0.2396, 0.001, 0.3592], ["Ga", 0.0036, 0.7457, 0.3574], ["Ga", 0.2464, 0.5071, 0.3564], ["Ga", 0.5021, 0.2447, 0.3563], ["Ga", 0.7563, 0.0101, 0.3571], ["Ga", 0.5133, 0.7545, 0.3547], ["Ga", 0.7491, 0.5045, 0.3576], ["As", 0.125, 0.125, 0.3121], ["Sb", 0.375, 0.375, 0.3121], ["As", 0.125, 0.625, 0.3121], ["Sb", 0.375, 0.875, 0.3121], ["As", 0.625, 0.125, 0.3121], ["Sb", 0.875, 0.375, 0.3121], ["As", 0.625, 0.625, 0.3121], ["Sb", 0.875, 0.875, 0.3121], ["Ga", 0.0087, 0.0, 0.2675], ["Ga", 0.2413, 0.25, 0.2675], ["Ga", 0.0087, 0.5, 0.2675], ["Ga", 0.2413, 0.75, 0.2675], ["Ga", 0.5087, 0.0, 0.2675], ["Ga", 0.7413, 0.25, 0.2675], ["Ga", 0.5087, 0.5, 0.2675], ["Ga", 0.7413, 0.75, 0.2675], ["As", 0.125, 0.375, 0.223], ["Sb", 0.375, 0.125, 0.223], ["As", 0.125, 0.875, 0.223], ["Sb", 0.375, 0.625, 0.223], ["As", 0.625, 0.375, 0.223], ["Sb", 0.875, 0.125, 0.223], ["As", 0.625, 0.875, 0.223], ["Sb", 0.875, 0.625, 0.223], ["Ga", 0.0087, 0.25, 0.1784], ["Ga", 0.2413, 0.0, 0.1784], ["Ga", 0.0087, 0.75, 0.1784], ["Ga", 0.2413, 0.5, 0.1784], ["Ga", 0.5087, 0.25, 0.1784], ["Ga", 0.7413, 0.0, 0.1784], ["Ga", 0.5087, 0.75, 0.1784], ["Ga", 0.7413, 0.5, 0.1784], ["As", 0.125, 0.125, 0.1338], ["Sb", 0.375, 0.375, 0.1338], ["As", 0.125, 0.625, 0.1338], ["Sb", 0.375, 0.875, 0.1338], ["As", 0.625, 0.125, 0.1338], ["Sb", 0.875, 0.375, 0.1338], ["As", 0.625, 0.625, 0.1338], ["Sb", 0.875, 0.875, 0.1338], ["Ga", 0.013, 0.9991, 0.089], ["Ga", 0.248, 0.2495, 0.0838], ["Ga", 0.0086, 0.5041, 0.0903], ["Ga", 0.2459, 0.7443, 0.0885], ["Ga", 0.4997, 0.0112, 0.0872], ["Ga", 0.7448, 0.2403, 0.0916], ["Ga", 0.5105, 0.496, 0.0874], ["Ga", 0.738, 0.7489, 0.0911], ["As", 0.1265, 0.3896, 0.0449], ["Sb", 0.3803, 0.1266, 0.0321], ["As", 0.1325, 0.8754, 0.0464], ["Sb", 0.378, 0.6213, 0.0413], ["As", 0.6293, 0.3551, 0.0479], ["Sb", 0.8789, 0.1266, 0.0447], ["As", 0.6115, 0.8668, 0.0489], ["Sb", 0.8757, 0.6315, 0.0475], ["Ga", 0.9985, 0.2824, 0.0023], ["Ga", 0.2629, 0.9592, 0.9944], ["Ga", 0.0263, 0.742, 0.0043], ["Ga", 0.213, 0.5347, 0.9973], ["Ga", 0.5328, 0.2597, 0.9863], ["Ga", 0.7428, 0.9811, 0.0134], ["Ga", 0.4754, 0.7809, 0.9983], ["Ga", 0.7666, 0.4681, 0.0139], ["O", 0.8622, 0.5668, 0.6339], ["O", 0.7635, 0.7541, 0.7734], ["O", 0.7788, 0.3206, 0.4836], ["O", 0.9367, 0.0383, 0.9283], ["O", 0.7785, 0.3738, 0.7189], ["O", 0.3059, 0.3469, 0.6832], ["O", 0.5725, 0.256, 0.9274], ["O", 0.758, 0.3746, 0.9119], ["O", 0.0383, 0.2776, 0.8299], ["O", 0.051, 0.9547, 0.6292], ["O", 0.9412, 0.4466, 0.8733], ["Ta", 0.1047, 0.3376, 0.5363], ["Ta", 0.3813, 0.2997, 0.7315], ["O", 0.4372, 0.5867, 0.823], ["O", 0.571, 0.7183, 0.5384], ["Ta", 0.7722, 0.6738, 0.6607], ["O", 0.0248, 0.6794, 0.8825], ["Ta", 0.9248, 0.3924, 0.8202], ["O", 0.719, 0.1551, 0.7101], ["O", 0.4947, 0.9208, 0.7257], ["O", 0.4907, 0.5119, 0.9063], ["O", 0.4995, 0.7283, 0.7656], ["O", 0.9955, 0.4512, 0.4966], ["O", 0.2014, 0.5612, 0.701], ["O", 0.8299, 0.6234, 0.7115], ["Ta", 0.374, 0.7434, 0.8163], ["O", 0.2533, 0.713, 0.8524], ["Ta", 0.4623, 0.4327, 0.8307], ["O", 0.8639, 0.8622, 0.569], ["O", 0.1772, 0.2676, 0.4935], ["O", 0.2183, 0.9585, 0.7174], ["O", 0.0899, 0.8314, 0.5597], ["Ta", 0.075, 0.1063, 0.9386], ["Ta", 0.1087, 0.6493, 0.834], ["O", 0.3941, 0.0604, 0.8745], ["O", 0.6738, 0.5214, 0.9722], ["O", 0.2234, 0.6524, 0.7814], ["O", 0.5755, 0.4953, 0.5677], ["O", 0.4345, 0.6256, 0.6511], ["O", 0.2434, 0.7893, 0.494], ["O", 0.8039, 0.0445, 0.6417], ["Ta", 0.2047, 0.907, 0.5312], ["O", 0.0004, 0.7254, 0.803], ["O", 0.8771, 0.5289, 0.7879], ["O", 0.1088, 0.1226, 0.7582], ["O", 0.1579, 0.2588, 0.5829], ["O", 0.6216, 0.9335, 0.7969], ["O", 0.7232, 0.97, 0.9595], ["O", 0.5275, 0.2951, 0.7061], ["O", 0.9054, 0.9843, 0.4961], ["Ta", 0.0209, 0.5228, 0.6247], ["O", 0.644, 0.9616, 0.8796], ["Ta", 0.6049, 0.5662, 0.5167], ["Ta", 0.5513, 0.5279, 0.6215], ["O", 0.4588, 0.8431, 0.8448], ["O", 0.4308, 0.04, 0.7951], ["O", 0.7726, 0.1424, 0.8906], ["Ta", 0.187, 0.6901, 0.7294], ["O", 0.0001, 0.4502, 0.5764], ["O", 0.9139, 0.5611, 0.942], ["Ta", 0.8931, 0.6669, 0.762], ["O", 0.324, 0.2484, 0.9283], ["O", 0.6487, 0.6596, 0.624], ["Ta", 0.9038, 0.4073, 0.9275], ["Ta", 0.4655, 0.6705, 0.7102], ["O", 0.1512, 0.1343, 0.663], ["O", 0.7772, 0.0945, 0.5575], ["O", 0.2119, 0.4701, 0.5372], ["Ta", 0.6701, 0.262, 0.8807], ["Ta", 0.7866, 0.9479, 0.5305], ["O", 0.1435, 0.9979, 0.4903], ["O", 0.416, 0.434, 0.6214], ["O", 0.0097, 0.4261, 0.6724], ["O", 0.9931, 0.3374, 0.7583], ["O", 0.4887, 0.9037, 0.4767], ["Ta", 0.3006, 0.1846, 0.8751], ["Ta", 0.2859, 0.5321, 0.4938], ["O", 0.6015, 0.3937, 0.8493], ["Ta", 0.1091, 0.1208, 0.6077], ["O", 0.2363, 0.3502, 0.7575], ["O", 0.352, 0.1462, 0.7319], ["Ta", 0.8207, 0.0398, 0.6954], ["O", 0.4462, 0.3906, 0.9797], ["O", 0.6249, 0.6362, 0.4595], ["Ta", 0.8524, 0.3908, 0.5241], ["Ta", 0.313, 0.4905, 0.6599], ["O", 0.5571, 0.444, 0.4858], ["Ta", 0.1368, 0.258, 0.786], ["O", 0.6405, 0.4437, 0.6556], ["O", 0.1906, 0.0328, 0.5714], ["O", 0.9658, 0.2659, 0.5306], ["O", 0.1555, 0.1408, 0.8887], ["Ta", 0.8981, 0.7091, 0.9151], ["O", 0.1878, 0.5035, 0.6263], ["Ta", 0.7841, 0.9871, 0.9088], ["O", 0.0303, 0.7127, 0.7276], ["O", 0.3258, 0.7527, 0.7072], ["Ta", 0.794, 0.1909, 0.6024], ["O", 0.0902, 0.5026, 0.8216], ["O", 0.8589, 0.7966, 0.646], ["O", 0.0918, 0.1568, 0.9916], ["O", 0.4242, 0.5225, 0.7176], ["Ta", 0.3669, 0.9816, 0.7488], ["O", 0.9653, 0.9558, 0.7091], ["O", 0.3329, 0.4138, 0.4615], ["O", 0.171, 0.9874, 0.9502], ["O", 0.5811, 0.1594, 0.8464], ["O", 0.0068, 0.2843, 0.9376], ["O", 0.0467, 0.6847, 0.6202], ["O", 0.3108, 0.8566, 0.7808], ["O", 0.1227, 0.6458, 0.9813], ["Ta", 0.0923, 0.0496, 0.7078], ["Ta", 0.3792, 0.4021, 0.9302], ["O", 0.6199, 0.9528, 0.5499], ["O", 0.6212, 0.7159, 0.7006], ["O", 0.7286, 0.8407, 0.4925], ["O", 0.6378, 0.1123, 0.4635], ["O", 0.87, 0.3748, 0.9873], ["O", 0.7856, 0.3274, 0.5719], ["O", 0.2569, 0.2047, 0.8198], ["O", 0.7302, 0.9201, 0.7166], ["O", 0.7636, 0.5308, 0.5222], ["O", 0.7408, 0.6538, 0.9024], ["Ta", 0.6342, 0.8402, 0.7529], ["O", 0.8491, 0.8509, 0.8892], ["Ta", 0.6715, 0.2911, 0.6801], ["O", 0.5501, 0.7204, 0.9534], ["Ta", 0.9217, 0.3269, 0.7044], ["O", 0.835, 0.2851, 0.6537], ["Ta", 0.5292, 0.006, 0.8425], ["O", 0.6492, 0.213, 0.6303], ["O", 0.9487, 0.1636, 0.7039], ["Ta", 0.9861, 0.8298, 0.6061], ["O", 0.1627, 0.6004, 0.4606], ["O", 0.3614, 0.3561, 0.8665], ["O", 0.3801, 0.8782, 0.9761], ["O", 0.9347, 0.7878, 0.961], ["Ta", 0.5092, 0.8616, 0.5296], ["O", 0.415, 0.6006, 0.509], ["O", 0.2559, 0.4825, 0.9451], ["O", 0.9592, 0.1567, 0.6026], ["O", 0.7986, 0.3128, 0.8322], ["O", 0.3637, 0.8953, 0.5504], ["Ta", 0.6143, 0.5973, 0.9302], ["O", 0.4493, 0.3574, 0.7824]]}, "structure_after_r2scan": {"lattice_angstrom": [[11.814, 0.0, 0.0], [0.0, 11.814, 0.0], [0.0, 0.0, 33.117]], "sites_fractional": [["Ga", 0.0129, 0.9908, 0.4528], ["Ga", 0.2515, 0.3015, 0.4471], ["Ga", 0.0189, 0.5062, 0.4447], ["Ga", 0.2126, 0.7399, 0.4404], ["Ga", 0.542, 0.0061, 0.4434], ["Ga", 0.7235, 0.2138, 0.4471], ["Ga", 0.5301, 0.4991, 0.4353], ["Ga", 0.7046, 0.7502, 0.4437], ["As", 0.1209, 0.3801, 0.3968], ["Sb", 0.3762, 0.1353, 0.4111], ["As", 0.1108, 0.8724, 0.3994], ["Sb", 0.3793, 0.6307, 0.4013], ["As", 0.6314, 0.3558, 0.3973], ["Sb", 0.8912, 0.1276, 0.4053], ["As", 0.6279, 0.881, 0.3932], ["Sb", 0.8671, 0.6292, 0.4075], ["Ga", 0.0096, 0.2499, 0.3554], ["Ga", 0.245, 0.0053, 0.3603], ["Ga", 0.9997, 0.7411, 0.3564], ["Ga", 0.2444, 0.5056, 0.3563], ["Ga", 0.5014, 0.2434, 0.3564], ["Ga", 0.7543, 0.0088, 0.3564], ["Ga", 0.5087, 0.7512, 0.3545], ["Ga", 0.7448, 0.4993, 0.358], ["As", 0.125, 0.125, 0.3121], ["Sb", 0.375, 0.375, 0.3121], ["As", 0.125, 0.625, 0.3121], ["Sb", 0.375, 0.875, 0.3121], ["As", 0.625, 0.125, 0.3121], ["Sb", 0.875, 0.375, 0.3121], ["As", 0.625, 0.625, 0.3121], ["Sb", 0.875, 0.875, 0.3121], ["Ga", 0.0087, 0.0, 0.2675], ["Ga", 0.2413, 0.25, 0.2675], ["Ga", 0.0087, 0.5, 0.2675], ["Ga", 0.2413, 0.75, 0.2675], ["Ga", 0.5087, 0.0, 0.2675], ["Ga", 0.7413, 0.25, 0.2675], ["Ga", 0.5087, 0.5, 0.2675], ["Ga", 0.7413, 0.75, 0.2675], ["As", 0.125, 0.375, 0.223], ["Sb", 0.375, 0.125, 0.223], ["As", 0.125, 0.875, 0.223], ["Sb", 0.375, 0.625, 0.223], ["As", 0.625, 0.375, 0.223], ["Sb", 0.875, 0.125, 0.223], ["As", 0.625, 0.875, 0.223], ["Sb", 0.875, 0.625, 0.223], ["Ga", 0.0087, 0.25, 0.1784], ["Ga", 0.2413, 0.0, 0.1784], ["Ga", 0.0087, 0.75, 0.1784], ["Ga", 0.2413, 0.5, 0.1784], ["Ga", 0.5087, 0.25, 0.1784], ["Ga", 0.7413, 0.0, 0.1784], ["Ga", 0.5087, 0.75, 0.1784], ["Ga", 0.7413, 0.5, 0.1784], ["As", 0.125, 0.125, 0.1338], ["Sb", 0.375, 0.375, 0.1338], ["As", 0.125, 0.625, 0.1338], ["Sb", 0.375, 0.875, 0.1338], ["As", 0.625, 0.125, 0.1338], ["Sb", 0.875, 0.375, 0.1338], ["As", 0.625, 0.625, 0.1338], ["Sb", 0.875, 0.875, 0.1338], ["Ga", 0.0155, 0.9964, 0.0902], ["Ga", 0.2483, 0.2501, 0.0847], ["Ga", 0.0053, 0.5083, 0.0917], ["Ga", 0.2456, 0.7438, 0.0885], ["Ga", 0.4989, 0.0125, 0.0871], ["Ga", 0.7419, 0.2419, 0.0917], ["Ga", 0.5114, 0.4953, 0.0867], ["Ga", 0.7375, 0.7484, 0.091], ["As", 0.1266, 0.3943, 0.0482], ["Sb", 0.3804, 0.1299, 0.0313], ["As", 0.131, 0.875, 0.0465], ["Sb", 0.3766, 0.6193, 0.0409], ["As", 0.6316, 0.3547, 0.0447], ["Sb", 0.8754, 0.1202, 0.0473], ["As", 0.6083, 0.8653, 0.0487], ["Sb", 0.8722, 0.6291, 0.0462], ["Ga", 0.9872, 0.2848, 0.0133], ["Ga", 0.26, 0.9648, 0.9956], ["Ga", 0.0207, 0.7436, 0.0048], ["Ga", 0.2079, 0.5354, 0.9986], ["Ga", 0.5346, 0.2586, 0.9828], ["Ga", 0.7393, 0.9794, 0.0133], ["Ga", 0.469, 0.7826, 0.9988], ["Ga", 0.7714, 0.4653, 0.0094], ["O", 0.8356, 0.561, 0.6337], ["O", 0.7601, 0.7608, 0.7737], ["O", 0.7659, 0.3144, 0.4859], ["O", 0.9292, 0.046, 0.931], ["O", 0.763, 0.3762, 0.7186], ["O", 0.2837, 0.3661, 0.6858], ["O", 0.578, 0.2477, 0.9251], ["O", 0.7638, 0.362, 0.9106], ["O", 0.0341, 0.2916, 0.8298], ["O", 0.0199, 0.9505, 0.6191], ["O", 0.9211, 0.467, 0.8689], ["Ta", 0.0953, 0.3374, 0.5358], ["Ta", 0.3676, 0.3089, 0.7304], ["O", 0.4286, 0.5889, 0.8219], ["O", 0.5702, 0.7176, 0.5374], ["Ta", 0.7536, 0.6771, 0.6585], ["O", 0.0245, 0.6885, 0.8827], ["Ta", 0.9182, 0.403, 0.8175], ["O", 0.7031, 0.1567, 0.7094], ["O", 0.4996, 0.9416, 0.7283], ["O", 0.4824, 0.513, 0.9049], ["O", 0.4989, 0.7367, 0.7666], ["O", 0.9824, 0.4487, 0.4952], ["O", 0.2068, 0.6282, 0.6949], ["O", 0.8316, 0.6455, 0.7083], ["Ta", 0.3657, 0.7451, 0.8143], ["O", 0.2501, 0.7187, 0.8522], ["Ta", 0.4563, 0.4348, 0.8302], ["O", 0.8387, 0.8803, 0.5591], ["O", 0.1731, 0.2697, 0.4941], ["O", 0.1857, 0.9299, 0.7175], ["O", 0.0696, 0.8215, 0.5527], ["Ta", 0.0675, 0.1192, 0.9367], ["Ta", 0.1035, 0.6607, 0.833], ["O", 0.3939, 0.0624, 0.8741], ["O", 0.6724, 0.515, 0.9688], ["O", 0.2135, 0.6745, 0.779], ["O", 0.567, 0.4883, 0.5688], ["O", 0.4206, 0.6325, 0.6533], ["O", 0.2381, 0.752, 0.4966], ["O", 0.7831, 0.0465, 0.6397], ["Ta", 0.1944, 0.8912, 0.5291], ["O", 0.9905, 0.7364, 0.8042], ["O", 0.8782, 0.5366, 0.7827], ["O", 0.1002, 0.1194, 0.757], ["O", 0.1458, 0.2504, 0.5816], ["O", 0.6196, 0.9376, 0.7981], ["O", 0.7179, 0.978, 0.9597], ["O", 0.5106, 0.2939, 0.705], ["O", 0.8964, 0.9903, 0.4899], ["Ta", 0.9958, 0.5254, 0.6224], ["O", 0.6344, 0.9614, 0.8821], ["Ta", 0.5883, 0.5615, 0.517], ["Ta", 0.5314, 0.5276, 0.6209], ["O", 0.4496, 0.8458, 0.8426], ["O", 0.4234, 0.0434, 0.7946], ["O", 0.7729, 0.1362, 0.8844], ["Ta", 0.1891, 0.7516, 0.7303], ["O", 0.981, 0.4463, 0.5752], ["O", 0.9161, 0.5614, 0.9406], ["Ta", 0.8926, 0.6803, 0.7599], ["O", 0.3125, 0.2502, 0.9263], ["O", 0.6247, 0.6613, 0.6241], ["Ta", 0.9093, 0.4053, 0.9233], ["Ta", 0.4598, 0.6719, 0.7102], ["O", 0.1386, 0.1122, 0.6594], ["O", 0.758, 0.1042, 0.5545], ["O", 0.1884, 0.4815, 0.537], ["Ta", 0.6722, 0.2598, 0.8777], ["Ta", 0.7613, 0.9704, 0.518], ["O", 0.1434, 0.9733, 0.4851], ["O", 0.3868, 0.4531, 0.621], ["O", 0.9891, 0.4343, 0.6736], ["O", 0.9819, 0.3336, 0.7572], ["O", 0.4706, 0.8957, 0.4744], ["Ta", 0.2942, 0.182, 0.8736], ["Ta", 0.2667, 0.5596, 0.498], ["O", 0.5949, 0.3917, 0.8486], ["Ta", 0.092, 0.1104, 0.6038], ["O", 0.2223, 0.3542, 0.7591], ["O", 0.3343, 0.1516, 0.7299], ["Ta", 0.8055, 0.0438, 0.693], ["O", 0.444, 0.3856, 0.9759], ["O", 0.6142, 0.6287, 0.4596], ["Ta", 0.8425, 0.393, 0.524], ["Ta", 0.2885, 0.5115, 0.6621], ["O", 0.5414, 0.4383, 0.4862], ["Ta", 0.1258, 0.2574, 0.7853], ["O", 0.6173, 0.4455, 0.6569], ["O", 0.1708, 0.0201, 0.5666], ["O", 0.9582, 0.2647, 0.5299], ["O", 0.1541, 0.1256, 0.8863], ["Ta", 0.8953, 0.7075, 0.9152], ["O", 0.1604, 0.5113, 0.6294], ["Ta", 0.7825, 0.9889, 0.9091], ["O", 0.0303, 0.7396, 0.7302], ["O", 0.3487, 0.7829, 0.7085], ["Ta", 0.7799, 0.1918, 0.6004], ["O", 0.0867, 0.5141, 0.8215], ["O", 0.8319, 0.797, 0.6376], ["O", 0.0832, 0.1915, 0.9861], ["O", 0.4071, 0.5264, 0.7205], ["Ta", 0.3655, 0.9917, 0.7484], ["O", 0.9492, 0.9557, 0.7052], ["O", 0.3093, 0.4395, 0.4651], ["O", 0.1617, 0.0038, 0.9548], ["O", 0.583, 0.1566, 0.8429], ["O", 0.0102, 0.2861, 0.9205], ["O", 0.0094, 0.6812, 0.6104], ["O", 0.3, 0.8638, 0.7783], ["O", 0.1218, 0.65, 0.9832], ["Ta", 0.0758, 0.0457, 0.707], ["Ta", 0.3684, 0.4042, 0.9284], ["O", 0.5987, 0.9587, 0.5446], ["O", 0.6154, 0.7184, 0.7013], ["O", 0.7113, 0.8448, 0.4875], ["O", 0.6621, 0.0804, 0.4707], ["O", 0.8819, 0.3728, 0.9837], ["O", 0.7775, 0.331, 0.5727], ["O", 0.2467, 0.2032, 0.8188], ["O", 0.7228, 0.9221, 0.7158], ["O", 0.7501, 0.5276, 0.5222], ["O", 0.7358, 0.6558, 0.9029], ["Ta", 0.6294, 0.8439, 0.7538], ["O", 0.8449, 0.8543, 0.8897], ["Ta", 0.6575, 0.2931, 0.679], ["O", 0.5478, 0.7172, 0.9557], ["Ta", 0.9062, 0.3297, 0.7036], ["O", 0.8199, 0.2853, 0.654], ["Ta", 0.529, 0.0057, 0.8434], ["O", 0.6347, 0.2178, 0.6292], ["O", 0.937, 0.1633, 0.7027], ["Ta", 0.9516, 0.8307, 0.5949], ["O", 0.1411, 0.602, 0.457], ["O", 0.3546, 0.3573, 0.8651], ["O", 0.372, 0.8778, 0.9765], ["O", 0.9268, 0.7867, 0.9614], ["Ta", 0.4969, 0.8554, 0.5274], ["O", 0.4087, 0.5948, 0.516], ["O", 0.2476, 0.4831, 0.9461], ["O", 0.9439, 0.1584, 0.6019], ["O", 0.7943, 0.3184, 0.8295], ["O", 0.3506, 0.8817, 0.5499], ["Ta", 0.6081, 0.5979, 0.9293], ["O", 0.4376, 0.3582, 0.782]]}, "definitions": "The barrier for holes is the channel's valence edge less the insulator's, and that for electrons is the insulator's conduction edge less the channel's. By our own rule, the glass's valence edge passes over one filled level for every 20 anions, which in oxides usually puts it 0.2 to 0.7 eV under the highest, and with nitrogen can put it further. Its conduction edge passes over up to as many empty levels that are spread over fewer than ten atoms.", "run_times": ["r²SCAN and HSE06 on the channel's crystal in our DFT code (8 atoms): 91 s on 16 vCPUs (AMD EPYC).", "melt, quench and vibrations of the glass with PET-MAD, 6 runs (98 atoms): 900 to 1,981 s each on 4 vCPUs (AMD EPYC, Intel Xeon).", "r²SCAN relaxation of the glass in our DFT code, 6 runs (98 atoms): 135 to 507 s each on 16 vCPUs (AMD EPYC, Intel Xeon).", "levels of the glass in our DFT code, once with HSE06 and twice with dielectric-dependent PBE0, 6 runs (98 atoms): 205 to 414 s each on 16 vCPUs (AMD EPYC).", "melt and quench of the insulator on the channel with PET-MAD, 10 runs (233 atoms): 555 to 1,375 s each on 16 vCPUs (AMD EPYC, Intel Xeon).", "r²SCAN relaxation of the stack in our DFT code, 10 runs (233 atoms): 242 to 580 s each on 16 vCPUs (AMD EPYC, Intel Xeon)."]}